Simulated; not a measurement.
{"formula": "FeRhIrPt", "space_group": "Pmmm", "property": "Mössbauer parameters", "of": {"nucleus": "193Ir"}, "method": {"name": "r²SCAN", "program": "dft", "known_error": "These runs use the DFT code's usual PAW data, as the ground state did."}, "notes": ["The hyperfine field rests on the calculated magnetic order, leaves out its orbital and dipolar parts, which can be as large, and isn't given as a value. It has hardly been tested at this nucleus, and may be several times off.", "Spin–orbit coupling is left out, which can move the gradients at and beside Ir and Pt. In our tests it moved some heavy elements' by next to nothing, and Bi's in Bi₂Se₃ by over half.", "The gradients are those of the magnetic state, whose order, uneven filling of the orbitals or slight distortion can give a site a gradient or an asymmetry that the structure's symmetry forbids.", "The remaining notes are on the crystal's structure and ground state.", "r²SCAN puts the magnetic metals Cr, Fe and Co too low in energy beside many of their compounds, so one that has been made can seem unstable, most of all where that element is among its competing phases.", "r²SCAN can give a metal moments that are too large, or that the real one lacks, and can choose the wrong order."], "caution": "The crystal's structure or ground state is in some doubt; see the notes after the results.", "structure": {"cell": {"a": 3.762, "b": 3.825, "c": 3.875}, "sites": [["Fe", "1a", 0, 0, 0], ["Rh", "1d", 0.5, 0, 0.5], ["Ir", "1f", 0.5, 0.5, 0], ["Pt", "1g", 0, 0.5, 0.5]], "relaxed_in": "r²SCAN", "starting_structure": "a calculated one from the Alexandria database"}, "values": {"sites": {"Ir": {"isomer_shift_mm_per_s": 0.24, "quadrupole_splitting_mm_per_s": -0.95, "Vzz_1e21_V_per_m2": -5.83, "asymmetry": 0.59, "Vzz_axis": "along c", "contact_hyperfine_field_T": null}}}, "ground_state": {"method": "r²SCAN", "program": "dft", "energy_above_hull_meV_per_atom": 32, "magnetic_order": "antiferromagnetic", "kind_of_order_is_decided_in_this_method": false}, "notes_on_the_results": {"notes": ["The parameters are for atoms at rest. Velocities are for the γ ray of 73 keV. The splitting has the sign of eQVzz, for the ground level's tabulated quadrupole moment Q of +751 mb (Stone, IAEA, INDC(NDS)-0833, 2021).", "At Ir the calculation gives a contact hyperfine field of zero.", "By Löwdin's projections in the DFT code, Ir's d orbitals hold 8.02 electrons, and dxy + dx²−y² − (dxz + dyz)/2 − dz² is +0.08, with z along the axis of Vzz. These counts move charge from anions to cations, so they compare only between sites with like neighbours, and to about 0.03 electron. A positive imbalance makes Vzz more positive, but uneven p orbitals, which aren't counted, often outweigh it.", "The isomer shift is against Ir metal, from the density at the nucleus by a straight line that is fitted to the measured shifts of 7 sites. So few sites make the known error itself unsure, and five of them are complex ions, which we calculated in salts of our own choice.", "The remaining notes are on the crystal's structure and ground state.", "The magnetic order is undecided, since the lowest states are too close to rank with confidence."]}, "run_times": {"this_property": ["r²SCAN single point with electric field gradients (8 atoms, 3,564 k-points, spin-polarised): 57 s on 16 vCPUs (Intel Xeon).", "r²SCAN single point with electric field gradients on a coarser k-mesh as a check (8 atoms, 1,728 k-points, spin-polarised): 55 s on 16 vCPUs (Intel Xeon).", "r²SCAN single point (8 atoms, 1,872 k-points, spin-polarised): 39 s on 16 vCPUs (AMD EPYC).", "Together these used 40 vCPU-minutes."]}}